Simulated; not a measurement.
{"formula": "ZrTa3", "space_group": "Cmmm", "property": "Bader charges", "method": {"name": "r²SCAN, with Bader's analysis of the density", "program": "our DFT code", "known_error": "In our tests on over 100 crystals, our DFT code's and VASP's mean charges of an element differed by 0.01 e in the median, and by about 0.3 e at most, in perchlorates, where our DFT code's match a calculation with all the electrons."}, "notes": ["Sites are numbered by element in the order of the structure's list, and are given only where an element's atoms differ by 0.05 e or more.", "A Bader charge is not an oxidation state: in a salt it's usually smaller, and in an alloy it also counts how the atoms share the space.", "Our own script averages the atoms' charges, and gives any maximum of the density on a bond between two like atoms of a non-metal or metalloid to those atoms.", "Electrons between the atoms, as in an electride, count as an atom's unless the density has a maximum there.", "The values leave out spin–orbit coupling."], "structure": {"cell": {"a": 3.316, "b": 4.769, "c": 9.668}, "sites": [["Zr", "2a", 0, 0, 0], ["Ta", "2d", 0, 0, 0.5], ["Ta", "4l", 0, 0.5, 0.2649]], "relaxed_in": "r²SCAN", "starting_structure": "a calculated one from the Alexandria database"}, "values": {"mean_charges_e": {"Zr": 0.52, "Ta": -0.17}, "charges_of_unlike_sites_e": {"Ta1": 0.04, "Ta2": -0.28}, "mean_basin_volumes_Å3": {"Zr": 17.8, "Ta": 19.5}}, "ground_state": {"method": "r²SCAN", "program": "our DFT code", "energy_above_hull_meV_per_atom": 106, "magnetic_order": "none"}, "run_times": {"this_property": ["Our DFT code, r²SCAN single point with Bader charges (4 atoms, 3,072 k-points): 23 s on 4 vCPUs (AMD EPYC)."]}}